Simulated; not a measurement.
{"formula": "Mg3Pd4In", "space_group": "I4/mmm", "property": "electric field gradients and quadrupole couplings", "method": {"name": "r²SCAN", "program": "dft", "known_error": "In our tests on 74 crystals, 83 quadrupole couplings of various elements lay typically 10% from the measured ones, and within 25% four times in five, though small ones can be far off."}, "notes": ["Spin–orbit coupling is left out, which can move the gradients at and beside In. In our tests it moved some heavy elements' by next to nothing, and Bi's in Bi₂Se₃ by over half."], "caution": "Some of these results are doubtful; see the notes after them.", "values": {"sites": null}, "structure": {"cell": {"a": 4.498, "c": 12.781}, "sites": [["Mg", "2a", 0, 0, 0], ["Mg", "4e", 0, 0, 0.2493], ["Pd", "8g", 0, 0.5, 0.1267], ["In", "2b", 0, 0, 0.5]], "relaxed_in": "r²SCAN", "starting_structure": "a calculated one from the Alexandria database"}, "ground_state": {"method": "r²SCAN", "program": "dft", "energy_above_hull_meV_per_atom": 4, "magnetic_order": "none"}, "notes_on_the_results": {"notes": ["The gradients are for atoms at rest. Vzz is the tensor's principal value of largest size, in 10²¹ V/m², and η its asymmetry. C_Q is the size of eQVzz/h, for ¹¹⁵In, which has spin 9/2 and Q = +772 mb (Stone, IAEA, INDC(NDS)-0833, 2021). A site's number counts its element's sites in the structure's order. None is given as a value, since a gradient at In didn't settle.", "The gradient at In didn't settle, since its Vzz of about −0.03 changes by 0.12 on a coarser mesh of k-points.", "Vzz at other sites: Mg1 −0.30, Mg2 +0.14, Pd −0.83.", "At another element's site that isn't called unsure, a coarser mesh of k-points may change the gradient by up to a quarter, or by 0.04 × 10²¹ V/m² where it is small."]}, "run_times": {"this_property": ["r²SCAN single point with electric field gradients (8 atoms, 3,087 k-points): 10 s on 16 vCPUs (AMD EPYC).", "r²SCAN single point with electric field gradients (8 atoms, 1,600 k-points): 17 s on 4 vCPUs (AMD EPYC).", "Together these used 3.8 vCPU-minutes."]}}